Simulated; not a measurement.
{"formula": "BaAg2GeSe4", "space_group": "I222", "property": "Seebeck coefficient against doping and temperature", "of": {"carriers": "electrons"}, "method": {"name": "Boltzmann equation at a constant relaxation time, on r²SCAN's bands with spin–orbit coupling and without rVV10", "program": "The DFT code and BoltzTraP2 26.3.1", "known_error": "In our tests on 18 doped crystals with gaps under 1 eV in r²SCAN, it missed 76 measured coefficients by 24 μV/K in the median, and nine in ten by under 100."}, "notes": ["BoltzTraP2 interpolated the bands from 104 k-points that symmetry leaves distinct, and misses further points near the edges by about 1 meV.", "The undoped values hang on the gap, and the coefficient above all on the assumption that electrons and holes have the same relaxation time. At 300 K they hold only for a perfect crystal, since a real one's defects can outnumber so few carriers.", "Each mass is that of one parabolic band with as many electrons and the same conductivity or Seebeck coefficient. Those are of the electrons alone, and count the undoped crystal's own among them.", "The values without an axis are for grains of all orientations side by side.", "While one sign of carrier conducts, the coefficient depends on how the relaxation time changes with energy, and not on its length. The second set of values has scattering in proportion to the density of states, which in doped crystals missed measurements by more, nearly always falling short, and sometimes had the wrong sign.", "Doping only moves the Fermi level in the static crystal's bands, which is crude at 10²¹ per cm³. Phonon drag and polarons are left out, and whether the crystal can be so doped or so heated isn't calculated.", "The remaining notes are on the crystal's structure and ground state.", "r²SCAN+rVV10 puts Cu's and Ag's filled d levels too high, so such a compound's gap is typically 0.6 to 1.1 eV too narrow, and can close."], "caution": "Some of these results are doubtful; see the notes after them.", "values": {"net_doping_per_cm3": [1e+18, 1e+19, 1e+20, 1e+21], "seebeck_coefficient_microvolt_per_K": {"300 K": [-396, -209, -80, -39], "600 K": [-376, -308, -141, -63], "900 K": [-63, -306, -193, -81]}, "seebeck_coefficient_with_scattering_by_density_of_states_microvolt_per_K": {"300 K": [-337, -154, -43, 51], "600 K": [-282, -238, -84, 41], "900 K": [37, -208, -118, 24]}, "seebeck_coefficient_by_axis_microvolt_per_K": {"a": {"300 K": [-399, -213, -85, -48], "600 K": [-367, -317, -150, -72], "900 K": [-47, -311, -205, -89]}, "b": {"300 K": [-398, -211, -82, -29], "600 K": [-338, -310, -142, -53], "900 K": [10, -284, -191, -72]}, "c": {"300 K": [-392, -204, -73, -34], "600 K": [-416, -298, -132, -58], "900 K": [-171, -319, -182, -76]}}, "conductivity_over_relaxation_time_1e18_per_ohm_m_s": {"300 K": [0.062, 0.62, 6.1, 41], "600 K": [0.076, 0.61, 5.9, 39], "900 K": [0.34, 0.65, 5.4, 35]}, "conductivity_over_relaxation_time_by_axis_1e18_per_ohm_m_s": {"a": {"300 K": [0.062, 0.61, 6.6, 55], "600 K": [0.08, 0.64, 6.5, 51], "900 K": [0.38, 0.72, 6.2, 45]}, "b": {"300 K": [0.052, 0.52, 5.3, 33], "600 K": [0.067, 0.52, 5.2, 31], "900 K": [0.34, 0.57, 4.7, 28]}, "c": {"300 K": [0.073, 0.72, 6.5, 36], "600 K": [0.08, 0.67, 6.1, 34], "900 K": [0.29, 0.66, 5.5, 31]}}, "undoped_seebeck_coefficient_microvolt_per_K": {"300 K": 57, "600 K": 15, "900 K": 4}, "undoped_seebeck_coefficient_with_scattering_by_density_of_states_microvolt_per_K": {"300 K": 150, "600 K": 100, "900 K": 88}, "undoped_seebeck_coefficient_by_axis_microvolt_per_K": {"a": {"300 K": 144, "600 K": 53, "900 K": 21}, "b": {"300 K": 208, "600 K": 106, "900 K": 76}, "c": {"300 K": -226, "600 K": -146, "900 K": -112}}, "undoped_conductivity_over_relaxation_time_1e18_per_ohm_m_s": {"300 K": 0.00027, "600 K": 0.046, "900 K": 0.33}, "undoped_conductivity_over_relaxation_time_by_axis_1e18_per_ohm_m_s": {"a": {"300 K": 0.0003, "600 K": 0.052, "900 K": 0.39}, "b": {"300 K": 0.00028, "600 K": 0.047, "900 K": 0.34}, "c": {"300 K": 0.00024, "600 K": 0.039, "900 K": 0.27}}, "undoped_carriers_of_each_sign_per_cm3": {"300 K": 2000000000000000.0, "600 K": 3.6e+17, "900 K": 2.7e+18}, "fermi_level_above_the_conduction_band_bottom_eV": {"300 K": [-0.05, 0.02, 0.15, 0.48], "600 K": [-0.16, -0.04, 0.13, 0.45], "900 K": [-0.21, -0.12, 0.09, 0.41]}, "conductivity_mass_in_electron_masses": {"300 K": [0.45, 0.46, 0.46, 0.68], "600 K": [0.46, 0.46, 0.47, 0.73], "900 K": [0.49, 0.5, 0.52, 0.81]}, "seebeck_mass_in_electron_masses": {"300 K": [0.47, 0.48, 0.6, 1.3], "600 K": [0.54, 0.55, 0.6, 1.1], "900 K": [0.61, 0.61, 0.65, 0.94]}, "highest_power_factor_over_relaxation_time_1e10_W_per_m_K2_s": {"300 K": 6.2, "600 K": 15, "900 K": 24}, "doping_at_that_power_factor_per_cm3": {"300 K": 1e+21, "600 K": 1e+21, "900 K": 5e+20}, "seebeck_coefficient_at_that_power_factor_microvolt_per_K": {"300 K": -39, "600 K": -63, "900 K": -105}, "with_a_coefficient_of_at_least_100_microvolt_per_K": {"highest_power_factor_over_relaxation_time_1e10_W_per_m_K2_s": {"300 K": 3.8, "600 K": 12}, "doping_at_that_power_factor_per_cm3": {"300 K": 6e+19, "600 K": 2e+20}, "seebeck_coefficient_at_that_power_factor_microvolt_per_K": {"300 K": -101, "600 K": -115}}, "gap_of_these_bands_eV": 0.42}, "structure": {"cell": {"a": 7.05, "b": 7.276, "c": 8.221}, "sites": [["Ag", "4i", 0, 0, 0.3148], ["Ba", "2b", 0.5, 0, 0], ["Ge", "2d", 0, 0.5, 0], ["Se", "8k", 0.1927, 0.3081, 0.8377]], "relaxed_in": "r²SCAN+rVV10", "starting_structure": "a measured one from the Crystallography Open Database"}, "ground_state": {"method": "r²SCAN+rVV10", "program": "dft", "energy_above_hull_meV_per_atom": 0, "magnetic_order": "none"}, "notes_on_the_results": {"notes": ["The undoped crystal's own electrons and holes change the coefficient by 10 μV/K or more up to 10¹⁸ per cm³ at 600 K and up to 10¹⁹ at 900 K, and the second set's often at heavier doping and lower temperature too. Those values hang on the gap, and on giving electrons and holes the same relaxation time. r²SCAN usually makes a gap too narrow. HSE06 gives these bands a gap of 0.93 eV.", "The bands have a gap of 0.42 eV, against a gap of 0.42 eV without spin–orbit coupling.", "Within 0.3 eV of their bottom, the conduction bands have minima at the zone-boundary point k = (0, 0, 1) (one valley) and at Γ (one valley, 0.10 eV higher). Here k is in the reciprocal axes of the conventional cell. Valleys with a barrier of under 15 meV between them count as one.", "The highest power factor is sought among the dopings of 10¹⁷ to 10²¹ per cm³ that give the coefficient the carriers' own sign, and leave the Fermi level within 0.5 eV of the gap. At 300 and 600 K it is still rising at one of those limits. At 300 and 600 K its coefficient is under 100 μV/K in size, so the carriers' own conduction of heat would leave a poor thermoelectric."]}, "run_times": {"this_property": ["r²SCAN single point, 2 runs (8 atoms): 8 s (4×4×4 k-mesh) and 15 s (192 k-points) on 4 vCPUs (AMD EPYC).", "r²SCAN single point with band energies, 2 runs (8 atoms, 108 k-points): 12 s (bands at 4 k-points) and 30 s (bands at 95 k-points) on 4 vCPUs (AMD EPYC).", "r²SCAN+SOC single point with band energies, 3 runs (8 atoms, 96 k-points): from 24 s (bands at 33 k-points) to 38 s (bands at 57 k-points) on 16 vCPUs (AMD EPYC), summing to 94 s.", "BoltzTraP2, band interpolation and Boltzmann transport (8 atoms, 6 bands, 104 irreducible k-points): 4 s on 4 vCPUs (Intel Xeon).", "BoltzTraP2, band interpolation and search for valleys (8 atoms, 6 bands, 104 irreducible k-points): 2 s on 4 vCPUs (Intel Xeon).", "Together these used 30 vCPU-minutes."]}}